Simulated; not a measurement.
{"formula": "Nb3CrMn2", "space_group": "P4/mmm", "property": "magnetic ordering temperature, exchange couplings and magnons", "method": {"name": "r²SCAN linear response, with a classical Monte Carlo", "program": "The DFT code and UppASD 6.0.2"}, "notes": ["The spins are turned slightly, with all the electrons free to relax, and the energy is mapped on E = −Σ J e·e over pairs of unit vectors, so a positive J favours parallel spins.", "The Curie–Weiss temperature is much rougher than an ordering temperature, and can have the wrong sign where couplings compete.", "A coupling's neighbours are the number of such pairs that an atom of its first site has, on average.", "An element's sites are numbered as they come in the structure.", "The remaining notes are on the crystal's structure and ground state.", "r²SCAN can give a metal moments that are too large, or that the real one lacks, and can choose the wrong order."], "caution": "Some of these results are doubtful; see the notes after them.", "values": {"curie_temperature_K": 337, "mean_field_temperature_K": 457, "curie_weiss_temperature_K": 390, "model_keeps_the_order": true, "magnon_bandwidth_meV": 597, "mean_spins_with_what_they_induce_μB": {"Cr": 0.62, "Mn": 0.26}, "chief_couplings": [{"pair": "Mn–Mn", "distance_Å": 3.03, "neighbours": 1, "J_meV": 0.6}, {"pair": "Mn–Mn", "distance_Å": 3.07, "neighbours": 4, "J_meV": 0.5}, {"pair": "Cr–Cr", "distance_Å": 3.07, "neighbours": 4, "J_meV": 18.5}, {"pair": "Cr–Cr", "distance_Å": 4.34, "neighbours": 4, "J_meV": 4.7}, {"pair": "Cr–Cr", "distance_Å": 6.13, "neighbours": 4, "J_meV": 3.9}, {"pair": "Cr–Mn", "distance_Å": 3.09, "neighbours": 2, "J_meV": 2.5}, {"pair": "Cr–Mn", "distance_Å": 4.36, "neighbours": 8, "J_meV": 0.5}]}, "structure": {"cell": {"a": 3.066, "c": 9.221}, "sites": [["Nb", "1a", 0, 0, 0], ["Nb", "2g", 0, 0, 0.3307], ["Cr", "1d", 0.5, 0.5, 0.5], ["Mn", "2h", 0.5, 0.5, 0.1644]], "relaxed_in": "r²SCAN", "starting_structure": "a calculated one from the Alexandria database"}, "ground_state": {"method": "r²SCAN", "program": "dft", "energy_above_hull_meV_per_atom": null, "magnetic_order": "ferromagnetic"}, "notes_on_the_results": {"notes": ["In this calculation it is a metal. The moments on Nb1 (0.16 μB) and Nb2 (0.28 μB) count as induced, and not as spins. Induced moments are by Hirshfeld's partitioning. The spins of Mn are given the atoms' own moments, by Hirshfeld's partitioning, since the DFT code's figure for the moment that turns with each is much smaller, or of the other sign. The magnons depend on that choice, and are rough.", "All of one atom's couplings add up to: Cr +138, Mn +14.5 meV. The model fades them out between 12 and 24 Å, and each sum is of the faded ones, though the chief couplings are given whole.", "In the model this order is stable against every small turn, so no spiral, canting or other order lies lower.", "Moments this small change their size as they turn, which the model leaves out, so the temperatures may be wrong by a factor of two or more.", "The magnons are from linear spin-wave theory without anisotropy, and the stiffness D of ħω = Dq² is 2240 meV Å². That is an exchange stiffness A of 8.0 pJ/m. The stiffness is for the crystal's own net moment, which is 0.68 times the sum of the model's spins. But the long waves depend too much on distant couplings for that to be given as a value. The higher magnons would be broadened by the electrons' spin flips. The model holds these small moments at a fixed size, so its magnons may be far off.", "The response is on a k-mesh of 1,024 points, with a smearing of 0.1 eV.", "A metal's distant couplings converge slowly. In our test on 142 metals of up to 16 atoms, by the force theorem, a k-mesh 1.5 times as fine, with the couplings faded out by 36 Å, changed the mean-field temperature by a median 1%. It changed those stiffnesses and magnon speeds that we would give as values by a median 3%, and one in ten by over 14%, and it reversed the order's stability against small turns in 9 of the metals.", "The remaining notes are on the crystal's structure and ground state.", "The energy above the hull isn't given, since it didn't pass our checks."]}, "run_times": {"this_property": ["r²SCAN single point (6 atoms, 144 k-points, spin-polarised, light settings): 6 s on 4 vCPUs (Intel Xeon).", "r²SCAN single point with exchange couplings (6 atoms, 1,024 k-points, spin-polarised): 3.5 min on 8 vCPUs (Intel Xeon).", "UppASD, classical Heisenberg Monte Carlo temperature scan with the model's ground state and spin waves (3 spins and 3,009 couplings per cell, supercells of some thousands of spins): 5.1 min on 4 vCPUs (AMD EPYC).", "Together these used 49 vCPU-minutes."]}}